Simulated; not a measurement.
{"property": "adsorption energy", "adsorbate": "AlCl3", "adsorbate_name": "aluminium trichloride", "adsorbate_formula": "AlCl3", "surface": "bare TiC(100)", "series": ["Adsorption of the methylaluminium chlorides on bare TiC(100), changing the number of Cl", "Adsorption of compounds of Al on bare TiC(100), changing the ligands", "Adsorption of AlCl3 on the bare (100) faces of cubic nitrides and carbides, changing the compound"], "definition": "The energy of the slab with one adsorbate, less those of the relaxed clean slab and the free adsorbate, so that a negative one means binding. It has no zero-point, thermal or spin–orbit term.", "method": "Plane-wave PAW DFT, with a dipole correction and Gaussian smearing of 0.2 eV, extrapolated to none. r²SCAN+rVV10 relaxed the slabs at a cutoff of 570 eV with a shifted 2×2 mesh, and their energies are single points with a Γ-centred 3×3 mesh. rev-vdW-DF2 and vdW-DF2 each relaxed the lowest structure and its references again, with no search of its own (so a looser form may be lower in it) and with the slab scaled to its own lattice, at 510 eV (570 for vdW-DF2). The free adsorbate is in a box, at Γ with 0.01 eV of smearing. The DFT code's cutoffs are the middle of a smooth edge, and its single points have its search for lower electronic states. The slab's runs have no spin.", "slab": "The slab was cut from the bulk crystal, with 4 atomic layers. The lowest 2 are held at the bulk's places. Its cell has 52 Ti and 52 C, and one adsorbate on one side, which is 0.82 per nm².", "search": "The learned potential PET-MAD with D3 and another learned potential proposed poses from 208 starts and 48 further moves. DFT took a few steps in 5 trials, and went on to relax 1. The search was for the whole molecule, and didn't look for its reactions, whose products may lie much lower. Starts were put in contact, so a barrier may lie between the gas and a structure here.", "known_errors": "Against 5 measured energies of small molecules on RuO₂, IrO₂ and TiN, r²SCAN+rVV10 failed our check. It missed them by 0.47 eV on average (41% of their mean), mostly binding too strongly. The other methods' errors in the energies were 31% in rev-vdW-DF2, 17% in vdW-DF2 and 36% in RPBE. None of those adsorbates had Al or Cl. Against the RPA on its own structures, on Cu, Ru, Mo and TiN, r²SCAN+rVV10 bound molecules more strongly by 0.42 eV on average (44%, in 38 cases), and atoms and radicals by 0.45 eV (12%, in 17). rev-vdW-DF2 did so by 21% and 13%. In 70 random cases, two searches that were at least as thorough as this one differed by over 0.05 eV in five (by up to 1.2 eV, or about 50%), and in a sixth only one of them found a minimum with the molecule whole. So a lower structure is missed in a few per cent or more. In 25 cases, 1.3 to 2 times the area moved the energy by 0.02 eV on average (1%), and 0.19 at most. On ten metallic faces two more held layers moved CO's and O's energies by 0.06 eV on average (2%), and by 0.13 at most.", "notes": ["The energies count from a single molecule, but its vapour can be largely dimers or larger clusters, from which it would bind less strongly."], "adsorption_energy_eV": {"r²SCAN+rVV10": -2.57, "rev-vdW-DF2": -2.33, "vdW-DF2": -1.86}, "agreement": "The 3 functionals agree on the sign. They span 0.71 eV, or 28% of r²SCAN+rVV10's value.", "the_same_from_half_of_Al2Cl6_eV": {"r²SCAN+rVV10": -1.85, "rev-vdW-DF2": -1.7, "vdW-DF2": -1.37}, "log10_of_the_desorption_rate_per_s": {"about": "Only an estimate, which takes the binding energy for the barrier. Its prefactor of 1e16 per second is assumed, and could be off by two or three powers of ten. Each 0.1 eV of error in the energy is about another, and r²SCAN+rVV10 mostly binds too strongly, so the true rate is probably higher, and may lie outside the range. A reaction may come first.", "150 °C": {"r²SCAN+rVV10": -15, "range_over_the_functionals": [-15, -6]}, "300 °C": {"r²SCAN+rVV10": -7, "range_over_the_functionals": [-7, 0]}}, "in_r²SCAN+rVV10": {"geometry": {"about": "A bond here is a distance within 0.4 Å of the sum of two covalent radii, or 0.3 Å with H.", "binding": "3 of its Cl are each bonded to 1 Ti of the surface; its Al is bonded to 1 C of the surface.", "bonds_to_the_surface": {"adsorbate Cl (which had bonds to 1 Al) to surface Ti (which had 5 C among its neighbours)": {"ang": [2.65, 2.89, 2.9], "bond_index_ICOBI": [0.25, 0.16, 0.16]}, "adsorbate Al (which had bonds to 3 Cl) to surface C (which had bonds to 5 Ti)": {"ang": [2.0], "bond_index_ICOBI": [0.64]}}, "height_of_its_lowest_Al_over_the_outermost_C_and_Ti_ang": 2.14, "its_most_changed_bonds_free_and_adsorbed_ang": {"Al–Cl": [[2.066, 2.169], [2.066, 2.147], [2.066, 2.146]]}, "angles_free_and_adsorbed_deg": {"at its bonded Al": [[120.0, 120.0, 120.0], [105.0, 105.0, 123.0]]}, "largest_move_in_the_slab_but_for_H_ang": {"C": 0.11}, "shortest_distance_to_its_periodic_images_ang": 7.35}, "parts_of_the_energy_eV": {"straining_the_slab": 0.2, "straining_the_adsorbate": 0.92, "joining_the_two_in_those_shapes": -3.69}, "rVV10's_term_within_the_whole_eV": -0.47, "bader_charges_e": {"net_on_the_adsorbate's_atoms": -0.03, "at_its_closest_bonds_before_and_after": {"adsorbate Al (which had bonds to 3 Cl)": [2.44, 2.44], "surface C (which had bonds to 5 Ti)": [-1.74, -2.16], "adsorbate Cl (which had bonds to 1 Al)": [-0.81, -0.81], "surface Ti (which had 5 C among its neighbours)": [1.78, 1.8]}}, "dipole_of_the_free_adsorbate_debye": 0.0, "work_function_clean_and_covered_eV": [4.51, 5.15], "d_band_centre_of_the_clean_site_from_the_fermi_level_eV": {"Ti": 1.78}, "vibrations": {"about": "Harmonic and unscaled. The slab is fixed but for atoms bonded to the adsorbate (unless 6.5 or more times as heavy as their partner), so some modes are partly the slab's. The zero-point change is with all of it fixed. The adsorbed list has only modes with over 12% of their kinetic energy on the adsorbate, so it may lack the Al–C stretching against the surface, in which mostly the slab's lighter atom moves. Modes against the surface are rough, and those under 100 cm⁻¹ aren't listed.", "free_per_cm": [626, 624, 385, 200, 146, 145], "adsorbed_per_cm": [523, 471, 408, 338, 236, 159, 158, 151, 118, 111], "change_of_zero_point_energy_on_adsorption_eV": 0.03}, "structure": {"about": "In Å, from the slab's nearest atom, with z along the outward normal.", "cell_ang": [[11.016, 0.0, 0.0], [0.0, 11.016, 0.0], [0.0, 0.0, 28.0]], "adsorbate": ["Al -0.26 -0.05 1.98", "Cl -2.33 -0.46 2.48", "Cl 0.10 1.94 2.69", "Cl 0.83 -1.76 2.69"], "nearest_atoms_of_the_slab": ["C 0.00 0.00 0.00", "Ti -2.18 -0.44 -0.16", "Ti -0.42 2.16 -0.16", "Ti 0.45 -2.15 -0.16", "C -4.26 -0.85 -0.15", "Ti 2.16 0.43 -0.23", "C 1.73 2.56 -0.15", "C 2.57 -1.70 -0.15", "C -2.56 1.72 -0.13", "C -1.70 -2.57 -0.13", "C -0.84 4.25 -0.12", "C 0.86 -4.24 -0.12"]}}, "as_the_other_functionals_relaxed_it": {"rev-vdW-DF2": {"lattice_longer_by_percent": 0.0, "binding": "Its Al is bonded to 1 C of the surface; 3 of its Cl are each bonded to 1 Ti of the surface.", "bond_from_its_Al_to_C_ang": 2.01}, "vdW-DF2": {"lattice_longer_by_percent": 2.0, "binding": "Its Al is bonded to 1 C of the surface; 2 of its Cl are each bonded to 1 Ti of the surface.", "bond_from_its_Al_to_C_ang": 2.03}}, "orbital_levels_from_the_vacuum_eV": {"about": "An empty level within 1.2 eV of the vacuum is left out.", "r²SCAN+rVV10": {"free_adsorbate": {"highest_filled": -8.32, "lowest_empty": -1.8}}}, "runs_below": "They are those on the slab with its adsorbate, and any that ran out of memory. The references' had like inputs, and are left out with their warnings. The first steps were stopped after six on purpose, which the DFT code can call a failure.", "run_times": ["relaxations with a learned potential, and not DFT (108 atoms): 7 s on one shared H100.", "search for poses with the learned potential PET-MAD-S 1.6.0 and D3 (108 atoms): 916 s on 16 vCPUs (AMD EPYC).", "r²SCAN+rVV10 first steps from several poses in the DFT code, 2 runs (108 atoms): 330 to 1,023 s each on 8 vCPUs (AMD EPYC, Intel Xeon).", "r²SCAN+rVV10 forces at displaced structures, for vibrations, in the DFT code (108 atoms): 3,765 s on 8 vCPUs (AMD EPYC).", "r²SCAN+rVV10 single point (108 atoms): 535 s on 16 vCPUs (AMD EPYC).", "rev-vdW-DF2 relaxation (108 atoms): 176 s on 8 vCPUs (AMD EPYC).", "rev-vdW-DF2 single point (108 atoms): 60 s on 16 vCPUs (AMD EPYC).", "vdW-DF2 relaxation (108 atoms): 830 s on 8 vCPUs (AMD EPYC).", "vdW-DF2 single point (108 atoms): 101 s on 16 vCPUs (Intel Xeon).", "run in the DFT code that needed more memory: 390 s on 8 vCPUs (AMD EPYC)."]}